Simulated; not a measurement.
{"formula": "NbCoRh", "space_group": "Ima2", "property": "electric field gradients and quadrupole couplings", "method": {"name": "r²SCAN", "program": "dft", "known_error": "In our tests on 74 crystals, none a known magnet or with a U, 83 quadrupole couplings lay typically 10% from the measured ones, but small ones can be far off, and in four salts with nearly degenerate d orbitals Fe's Mössbauer splittings were mostly 1.6 to 3 times too large."}, "notes": ["The gradients are for atoms at rest. Vzz is the tensor's principal value of largest size. A coupling is the size of eQVzz/h, for the isotope's tabulated quadrupole moment Q (Stone, IAEA, INDC(NDS)-0833, 2021).", "The gradients are those of the magnetic state, whose order, uneven filling of the orbitals or slight distortion can give a site a gradient or an asymmetry that the structure's symmetry forbids. Where it makes a site's atoms differ, the largest is given. An NQR line leaves out the hyperfine field of that order, which would split it.", "The remaining notes are on the crystal's structure and ground state.", "r²SCAN puts the magnetic metals Cr, Fe and Co too low in energy beside many of their compounds, so one that has been made can seem unstable, most of all where that element is among its competing phases.", "r²SCAN can give a metal moments that are too large, or that the real one lacks, and can choose the wrong order."], "caution": "Some of these results are doubtful; see the notes after them.", "values": {"sites": {"Nb": {"Vzz_1e21_V_per_m2": -3.44, "asymmetry": 0.08, "Vzz_axis": "at 38° to its shortest bond (to Co)", "isotope": "93Nb", "quadrupole_coupling_size_MHz": 26.6, "highest_NQR_line_MHz": 4.44}, "Co": {"Vzz_1e21_V_per_m2": -2.09, "asymmetry": 0.19, "isotope": "59Co", "quadrupole_coupling_size_MHz": 21.2, "highest_NQR_line_MHz": 4.52}, "Rh": {"Vzz_1e21_V_per_m2": 8.2, "asymmetry": 0.14}}}, "structure": {"cell": {"a": 4.718, "b": 6.023, "c": 5.95}, "sites": [["Nb", "4b", 0.25, 0.1614, 0], ["Co", "4a", 0, 0, 0.342], ["Rh", "4b", 0.25, 0.6476, 0.2027]], "relaxed_in": "r²SCAN", "starting_structure": "a calculated one from the Alexandria database"}, "ground_state": {"method": "r²SCAN", "program": "dft", "energy_above_hull_meV_per_atom": 60, "magnetic_order": "antiferromagnetic"}, "notes_on_the_results": {"notes": ["Among the atoms of Nb, Vzz lies along 2 different directions.", "By Löwdin's projections, Nb's d orbitals hold 4.28 electrons, and dxy + dx²−y² − (dxz + dyz)/2 − dz² is −0.08, with z along the axis of Vzz. These counts move charge from anions to cations, so they compare only between sites with like neighbours, and to about 0.03 electron. A positive imbalance makes Vzz more positive, but uneven p orbitals, which aren't counted, often outweigh it.", "At Co and Rh, a coarser mesh of k-points may change the gradient by up to a quarter, or by 0.04 × 10²¹ V/m² where it is small."]}, "run_times": {"this_property": ["r²SCAN single point with electric field gradients, 2 runs (12 atoms, spin-polarised): 2.0 min (1,120 k-points) and 2.3 min (504 k-points) on 16 vCPUs.", "r²SCAN single point (12 atoms, 648 k-points, spin-polarised): 95 s on 16 vCPUs (AMD EPYC).", "Together these used 95 vCPU-minutes."]}}